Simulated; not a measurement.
{"material": "amorphous Zn₈₀Al₂₀ oxide", "family": "amorphous oxide semiconductors", "design": {"base": "Zn", "second": "Al", "second_percent": 20, "third": null, "third_percent": 0, "fourth": null, "fourth_percent": 0}, "nominal_atomic_percent": {"Al": 9.52, "O": 52.38, "Zn": 38.1}, "method": "One cell of this glass, which learned potentials quenched from the melt and DFT then relaxed. One cell's values scatter about the glass's. Springs kept the hot anions from pairing. So fast a quench leaves more disorder than a real glass has, and the composition may really crystallise or unmix. VASP then calculated the cells in r²SCAN+rVV10 at one k-point, without spin. A cell counts as relaxed if no force is over 0.15 eV/Å. A learned potential proposes how the ions follow a strain or a field, and directions in which it slides are pinned. That can leave one cell's modulus a fifth too high. The moduli are Voigt's averages, an upper bound. Neighbours are counted within 1.32 times the cation's usual distance to its three nearest anions, and their means are over the cations. The mean bond length averages each kind of bond's median. The formation energy is from the elements' crystals and molecules, whose runs had their own cutoff and k-meshes, with no correction. The electrons' responses are plain r²SCAN's. ε∞ is from our DFT code, by perturbation theory on a 3×3×3 mesh, with the cells as VASP had relaxed them. The ions' part of κ is VASP's, with Born charges from a finite field at one k-point. The spectrum is VASP's, of independent electrons on a 3×3×3 mesh, with the empty bands raised by HSE06's shift. Tauc's line is fitted where α is 30,000 to 200,000 per cm, and no gap is given where it ends well below the cells' lowest transitions. The index is at 633 nm, from our DFT code's ε∞, with that spectrum's dispersion.", "check_against_measurements": {"summary": "Against measurements on dense films and bulk glasses of oxides and oxynitrides, this method's mean error, and its root-mean-square error in a change, were: density 1% low and 5% (45 cases); Young's modulus 18% low and 21% (29 cases); index 1% high and 3% (34 cases); dielectric constant κ 3% low and 37% (76 cases); Tauc gap 13% low and 23% (31 cases, and 1 with no value). Over amorphous materials of all sorts, they were 1% high and 2% for 50 bond lengths, and 1% high and 13% for 53 coordination numbers. No formation energy or thermal conductivity was compared. Those cases had ε∞ from VASP's finite field at one k-point, so the index and κ with our DFT code's ε∞ haven't been compared with measurements.", "properties": {"density": {"bar": "met", "least_change_taken_as_resolved": "12%"}, "Young's modulus": {"bar": "missed, with an error in a change of 21% (23% among films), against a bar of 11% and 64% for predicting no change", "least_change_taken_as_resolved": "26%"}, "refractive index": {"bar": "missed, with an error in a change of 4.1% among films, against a bar of 3.5% and 19% for predicting no change", "least_change_taken_as_resolved": "7%"}, "dielectric constant κ": {"bar": "missed, with an error in a change of 37% (45% among films), against a bar of 15% and 90% for predicting no change", "least_change_taken_as_resolved": "57%"}, "mean bond length": {"bar": "missed, with an error in a change of 2.7% among films, against a bar of 2% and 22% for predicting no change", "least_change_taken_as_resolved": "4%"}, "mean coordination number": {"bar": "missed, with an error in a change of 13% (15% among films), against a bar of 10% and 69% for predicting no change", "least_change_taken_as_resolved": "17%"}}}, "atoms_in_the_cell": {"Al": 10, "O": 55, "Zn": 40}, "density_g_per_cm3": 5.043, "youngs_modulus_gpa": 97.618, "mean_coordination": 4.14, "mean_bond_length_angstrom": 1.935, "formation_energy_ev_per_atom": -1.941, "static_dielectric_constant": 11.108, "refractive_index": 1.99, "bulk_modulus_gpa": 109.089, "shear_modulus_gpa": 36.132, "electronic_dielectric_constant": 3.794, "hse06_gap_between_levels_at_gamma_ev": 2.915, "failures": [], "structure_from_the_learned_potential": {"cubic_cell_side_angstrom": 10.775, "positions_angstrom": {"Al": [[8.458, 0.574, 4.518], [3.129, 9.798, 1.916], [7.9, 6.664, 7.091], [1.173, 8.272, 10.414], [2.863, 2.33, 9.829], [1.441, 5.247, 5.644], [0.791, 0.362, 8.346], [7.477, 7.949, 3.293], [2.084, 5.735, 2.7], [9.692, 8.437, 5.265]], "O": [[0.636, 5.662, 1.765], [1.985, 0.325, 2.391], [1.316, 1.742, 4.691], [6.484, 7.731, 7.018], [4.553, 9.678, 8.303], [1.34, 9.374, 8.914], [5.987, 4.325, 0.198], [7.95, 8.919, 1.918], [9.797, 10.632, 8.279], [2.684, 3.392, 0.413], [3.387, 8.661, 3.221], [2.762, 3.41, 8.458], [2.408, 4.057, 3.094], [0.009, 2.683, 1.72], [4.656, 10.72, 1.923], [7.822, 8.874, 9.467], [5.645, 7.374, 10.403], [7.843, 5.342, 5.91], [8.978, 7.285, 4.063], [8.575, 9.788, 5.292], [9.634, 0.477, 3.215], [6.869, 0.847, 9.907], [6.636, 0.338, 6.958], [1.794, 6.368, 4.322], [8.205, 2.794, 8.544], [9.34, 7.655, 6.823], [10.762, 4.354, 4.993], [4.681, 5.758, 8.063], [2.261, 6.894, 9.762], [1.498, 1.153, 9.863], [1.29, 6.048, 7.176], [8.514, 6.219, 0.688], [6.809, 0.949, 4.035], [2.853, 9.062, 0.341], [3.202, 8.229, 6.344], [5.695, 3.295, 6.381], [7.748, 4.26, 3.317], [4.234, 1.23, 9.906], [0.053, 4.518, 9.708], [7.804, 5.692, 8.566], [2.705, 3.984, 5.891], [10.422, 7.505, 9.782], [4.736, 5.903, 4.814], [3.613, 6.087, 1.814], [0.475, 9.126, 4.86], [6.213, 8.709, 4.292], [4.186, 0.496, 4.985], [8.767, 1.853, 5.686], [0.413, 8.605, 1.29], [2.297, 0.478, 7.343], [7.261, 2.112, 1.341], [6.48, 6.594, 2.747], [0.28, 2.052, 7.546], [9.791, 0.389, 0.463], [4.708, 2.932, 3.049]], "Zn": [[8.514, 10.627, 9.961], [7.431, 7.877, 0.352], [4.158, 4.084, 1.424], [0.849, 1.038, 0.91], [6.492, 5.282, 4.453], [10.144, 6.994, 1.347], [9.168, 5.275, 4.367], [4.677, 6.93, 6.524], [10.509, 2.519, 5.733], [3.6, 10.124, 6.517], [6.804, 9.381, 6.054], [1.796, 5.159, 8.857], [4.196, 4.102, 7.317], [5.544, 0.582, 8.542], [9.39, 5.875, 9.703], [0.767, 3.158, 3.405], [8.452, 1.013, 7.439], [6.632, 2.649, 3.082], [2.167, 8.229, 4.673], [10.089, 3.139, 8.726], [9.079, 1.773, 1.705], [0.682, 0.045, 3.975], [7.369, 3.881, 7.167], [3.917, 4.162, 4.382], [2.007, 7.745, 7.832], [2.177, 2.269, 6.703], [5.396, 10.308, 3.647], [0.867, 4.099, 0.669], [3.24, 1.541, 3.526], [4.658, 7.188, 3.243], [5.741, 0.794, 0.684], [7.101, 2.829, 10.248], [5.961, 5.632, 9.485], [5.988, 8.513, 8.822], [7.191, 5.129, 1.584], [5.729, 1.543, 5.662], [3.804, 7.162, 0.14], [9.603, 8.66, 8.5], [9.694, 9.733, 1.797], [3.15, 10.249, 9.541]]}}, "structure_relaxed_by_dft": {"cubic_cell_side_angstrom": 10.743, "positions_angstrom": {"Al": [[8.392, 0.613, 4.552], [3.07, 9.771, 1.914], [7.887, 6.589, 7.1], [1.188, 8.27, 10.413], [2.855, 2.329, 9.792], [1.437, 5.239, 5.636], [0.781, 0.369, 8.329], [7.461, 7.925, 3.257], [2.095, 5.676, 2.69], [9.661, 8.441, 5.288]], "O": [[0.646, 5.657, 1.762], [1.959, 0.35, 2.417], [1.152, 1.768, 4.793], [6.469, 7.662, 6.985], [4.53, 9.635, 8.26], [1.329, 9.349, 8.895], [5.966, 4.307, 0.176], [7.938, 8.905, 1.894], [9.769, 10.581, 8.27], [2.693, 3.378, 0.418], [3.421, 8.658, 3.212], [2.759, 3.393, 8.419], [2.411, 3.997, 3.081], [10.741, 2.687, 1.732], [4.568, 0.047, 1.934], [7.787, 8.837, 9.417], [5.63, 7.356, 10.388], [7.841, 5.288, 5.899], [8.952, 7.314, 4.062], [8.581, 9.832, 5.388], [9.579, 0.503, 3.263], [6.856, 0.818, 9.868], [6.567, 0.347, 6.912], [1.817, 6.331, 4.3], [8.146, 2.775, 8.469], [9.314, 7.606, 6.813], [10.718, 4.372, 4.998], [4.624, 5.741, 8.069], [2.24, 6.877, 9.749], [1.504, 1.145, 9.844], [1.285, 6.048, 7.162], [8.516, 6.193, 0.736], [6.76, 0.924, 3.999], [2.861, 9.049, 0.334], [3.194, 8.195, 6.312], [5.632, 3.281, 6.241], [7.769, 4.251, 3.313], [4.238, 1.247, 9.88], [0.065, 4.499, 9.683], [7.812, 5.733, 8.618], [2.693, 3.977, 5.871], [10.373, 7.529, 9.858], [4.728, 5.871, 4.794], [3.612, 6.058, 1.811], [0.481, 9.107, 4.87], [6.232, 8.68, 4.287], [4.103, 0.48, 4.897], [8.586, 1.963, 5.715], [0.484, 8.623, 1.353], [2.287, 0.482, 7.326], [7.246, 2.132, 1.301], [6.469, 6.566, 2.728], [0.244, 2.042, 7.557], [9.764, 0.378, 0.494], [4.766, 2.984, 2.983]], "Zn": [[8.487, 10.553, 9.985], [7.431, 7.825, 0.331], [4.217, 4.11, 1.343], [0.839, 1.051, 0.915], [6.492, 5.272, 4.44], [10.138, 7.011, 1.361], [9.171, 5.312, 4.331], [4.652, 6.888, 6.506], [10.377, 2.574, 5.784], [3.568, 10.093, 6.471], [6.783, 9.33, 6.069], [1.821, 5.138, 8.825], [4.198, 4.08, 7.285], [5.516, 0.572, 8.516], [9.394, 5.863, 9.713], [0.769, 3.112, 3.429], [8.395, 0.933, 7.454], [6.673, 2.641, 3.074], [2.161, 8.197, 4.64], [10.018, 3.12, 8.743], [9.045, 1.768, 1.722], [0.689, 0.079, 4.029], [7.468, 3.59, 6.817], [3.917, 4.121, 4.369], [2.009, 7.739, 7.816], [2.138, 2.25, 6.615], [5.346, 10.214, 3.627], [0.869, 4.087, 0.676], [3.429, 1.521, 3.233], [4.648, 7.144, 3.23], [5.711, 0.849, 0.68], [7.078, 2.818, 10.157], [5.978, 5.619, 9.428], [5.952, 8.461, 8.784], [7.182, 5.088, 1.57], [5.612, 1.505, 5.596], [3.798, 7.135, 0.134], [9.577, 8.61, 8.487], [9.697, 9.712, 1.861], [3.143, 10.227, 9.497]]}}, "run_times": ["r²SCAN response to a field in our DFT code, 4 runs (103 to 105 atoms): 25 to 29 s each on one H100."]}